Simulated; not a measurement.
{"formula": "Ca2Zn3Ga2", "space_group": "C2/m", "property": "relaxed structure and formation energy", "method": {"name": "r²SCAN", "program": "dft", "known_error": "On alloys and other crystals with few anions or none in our tests, it missed measured formation enthalpies by 0.05 eV per atom and volumes by 1.5% on average. Its competing phases and elements may have used any of our builds. Put on one zero, their energies agreed within 0.13 meV per atom in nine of ten, but about one magnetic run in fifty ended in another state."}, "notes": ["A learned potential took the relaxation's first steps, and DFT finished it. No distortion of lower symmetry was looked for, except any that an order of spins or orbitals brings, so the crystal may be unstable against one.", "The hull is built from a list of measured and predicted phases of these elements, in the same method. Most of those were relaxed by a learned potential and then loosely by DFT, which in a few left the potential's cell as it was.", "The states at the Fermi level are averaged over about 0.1 eV.", "A label such as Zn1 counts that element's sites, in the structure's order.", "The formation energy is relative to fcc Ca, hcp Zn and α-Ga.", "Our list of phases has no other structure of this formula, so none was compared."], "values": {"formation_energy_eV_per_atom": -0.371, "energy_above_hull_meV_per_atom": 70, "cohesive_energy_eV_per_atom": 2.41, "band_gap_eV": 0.0, "states_at_fermi_level_per_eV_per_atom": 0.42, "unenhanced_sommerfeld_coefficient_mJ_per_K2_per_mol_of_atoms": 0.99, "density_g_per_cm3": 4.94, "volume_Å3_per_atom": 19.94, "magnetic_order": "none", "dimensions_of_bonding": 3, "is_polar": false, "nearest_neighbours_Å": {"Zn–Zn": 2.54, "Zn–Ga": 2.62, "Ca–Zn": 3.01}, "neighbours": {"Ca": "8 Zn at 3.01 to 3.48 Å, 5 Ga at 3.10 to 3.44 Å and 3 Ca (2 at 3.63 and 1 at 3.64 Å)", "Zn1": "2 Zn at 2.54 Å, 4 Ga at 2.75 Å and 6 Ca (2 at 3.38 and 4 at 3.45 Å)", "Zn2": "2 Zn at 2.54 and 2.62 Å, 3 Ga (2 at 2.62 and 1 at 2.75 Å) and 5 Ca (2 at 3.01, 2 at 3.21 and 1 at 3.48 Å)", "Ga": "5 Zn (2 at 2.62 and 3 at 2.75 Å), 5 Ca at 3.10 to 3.44 Å and 1 Ga at 3.41 Å"}, "lowest_mixture_of_other_formulas": [{"formula": "CaZnGa", "space_group": "Imm2", "share_of_atoms": 0.429, "formation_energy_eV_per_atom": -0.49, "structure_is_from": "our own calculations"}, {"formula": "CaZn5", "space_group": "P6/mmm", "share_of_atoms": 0.286, "formation_energy_eV_per_atom": -0.263, "structure_is_from": "the Materials Project"}, {"formula": "Ca2ZnGa3", "space_group": "Cm", "share_of_atoms": 0.286, "formation_energy_eV_per_atom": -0.546, "structure_is_from": "the Materials Project"}], "energy_above_that_mixture_meV_per_atom": 70}, "structure": {"cell": {"a": 10.757, "b": 4.312, "c": 6.668, "beta": 115.46}, "sites": [["Ca", "4i", 0.3484, 0, 0.2339], ["Zn", "2a", 0, 0, 0], ["Zn", "4i", 0.0926, 0, 0.421], ["Ga", "4i", 0.3559, 0, 0.7545]], "relaxed_in": "r²SCAN", "before_relaxation": {"source": "a calculated one from the Alexandria database", "space_group": "C2/m", "cell": {"a": 10.826, "b": 4.371, "c": 6.739, "beta": 115.02}, "sites": [["Ca", "4i", 0.3492, 0, 0.2325], ["Zn", "2a", 0, 0, 0], ["Zn", "4i", 0.0926, 0, 0.4218], ["Ga", "4i", 0.3536, 0, 0.7519]]}}, "notes_on_the_results": {"notes": ["No lower state came from starting with parallel spins."]}, "run_times": {"relaxation_and_ground_state": ["The learned potential PET-MAD, first guess at the structure, which DFT may not use (7 atoms): 14 s on 4 vCPUs (AMD EPYC).", "r²SCAN single point, 4 runs (7 atoms): from 10 s (72 k-points, spin-polarised) to 20 s (240 k-points, spin-polarised, light settings) on 4 vCPUs (AMD EPYC), summing to 62 s.", "r²SCAN single point (7 atoms, 672 k-points): 9 s on 16 vCPUs (AMD EPYC).", "r²SCAN relaxation, 2 runs (7 atoms): 11 s (288 k-points, 5 steps) and 19 s (672 k-points, 4 steps) on 16 vCPUs (AMD EPYC).", "r²SCAN single point with band energies (7 atoms, 360 k-points, bands at 424 k-points): 15 s on 16 vCPUs (AMD EPYC).", "Together these used 19 vCPU-minutes."]}}